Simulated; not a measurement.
{"property": "how strain changes a point defect's energies", "host": "C11b MoSi2", "formula": "MoSi2", "defect": "Mg on a site of Mo", "symbol": "Mg_Mo", "method": "Plane-wave PAW DFT in our DFT code, in a supercell of 108 sites with 6×6×4 k-points, Methfessel–Paxton smearing of 0.2 eV and the defect's own symmetry, at 0 K and without vibrations, dispersion or spin–orbit coupling. It started on that site and was rattled and relaxed, and no other site was searched. PBEsol relaxed the atoms to 0.005 eV/Å without strain, and to 0.01 at each strain of the series. r²SCAN and RPBE each moved the atoms again, without strain. Each method has its own lattice and elastic constants, and its cutoff's middle is 390 eV in PBEsol, 450 eV in r²SCAN and 390 eV in RPBE. Each relaxed cell was searched for lower electronic states of that symmetry. A strained one starts from the unstrained structure and magnetic order, so another form may come lower under strain. Dipoles come from the stress less the perfect supercell's, averaged over the defect's own symmetry.", "known_error": "On about 4×4×4 k-points the main method (PBEsol, or RPBE in Fe, Co and Ni) missed 63 measured volumes of solutes and vacancies in elemental metals by just over 25% of their mean size on average, with every clear sign right, which narrowly fails a mark that was set beforehand. It was worst in iron and for both vacancies that were checked, whose contractions came out about twice the measured ones. No compound was checked. The series' departures from straight lines depend on the k-mesh, and are unsure.", "definitions": "Strain and stress are positive in tension. The conventional cell's a lies along x and its b in the plane of x and y, and tensors are listed as xx, yy, zz, yz, xz and xy. The elastic dipole is minus the formation energy's slope in the strain, with the atoms' chemical potentials fixed. The relaxation volume is that energy's slope in the pressure, where 1 Å³ is 6.24 meV/GPa. It's the crystal's change of volume at a fixed number of sites. An atom's listed neighbours are only its nearest, and may leave out bonds that are over about a tenth longer. Under biaxial strain the crystal is a film on the named plane with a free face, and under uniaxial stress a bar along the named direction with free sides, both by linear elasticity.", "notes": ["In this host the slopes under biaxial strain or uniaxial stress may depend on the k-mesh. In three of eight repeats on a finer k-mesh in non-cubic metals, a single defect's slope under biaxial strain or uniaxial stress moved by 12 to 17%, while its volume held."], "host_crystal": {"space_group": "I4/mmm", "a_b_c_Å": {"PBEsol": [3.19, 3.19, 7.82], "r²SCAN": [3.202, 3.202, 7.818], "RPBE": [3.231, 3.231, 7.904]}, "volume_per_atom_Å3": {"PBEsol": 13.27, "r²SCAN": 13.36, "RPBE": 13.75}, "bulk_modulus_GPa": {"PBEsol": 219, "r²SCAN": 218, "RPBE": 198}, "elastic_constants_in_PBEsol_GPa": {"C11": 416, "C12": 121, "C13": 95, "C33": 523, "C44": 206, "C66": 201}}, "structure_in_PBEsol": {"point_group_within_0.04_Å": "4/mmm", "in_words": "One Mg has 10 Si at 2.66 to 2.68 Å, and lies on a site of Mo, which in the perfect crystal has 10 neighbours at a mean 2.60 Å.", "nearest_atoms_Å": ["Mg 0.00 0.00 0.00", "Si 0.00 0.00 2.66", "Si 0.00 0.00 -2.66", "Si 1.65 -1.65 -1.31", "Si 1.65 -1.65 1.31", "Si -1.65 1.65 -1.31", "Si -1.65 1.65 1.31", "Si -1.65 -1.65 -1.31", "Si -1.65 -1.65 1.31", "Si 1.65 1.65 -1.31", "Si 1.65 1.65 1.31"]}, "Bader_charges_and_volumes_in_PBEsol": "Mg +1.57 e and 5.0 Å³; the perfect host's Mo +0.04 e and 14.7 Å³; the perfect host's Si -0.02 e and 12.6 Å³", "elastic_dipole_eV": {"PBEsol": [8.2, 8.2, 7.0, 0.0, 0.0, 0.0], "r²SCAN": [8.2, 8.2, 7.0, 0.0, 0.0, 0.0], "RPBE": [8.2, 8.2, 7.0, 0.0, 0.0, 0.0]}, "relaxation_volume_Å3": {"PBEsol": 5.7, "r²SCAN": 5.8, "RPBE": 6.4}, "slopes_of_the_formation_energy": {"meV_per_%_of_biaxial_strain": {"(0 0 1)": {"PBEsol": -138, "r²SCAN": -141, "RPBE": -140}}, "meV_per_%_of_strain_under_uniaxial_stress": {"[1 0 0]": {"PBEsol": -51, "r²SCAN": -54, "RPBE": -53}}}, "agreement_of_the_methods": "Each of the defect's volumes and slopes has 3 methods. Of the 3 that aren't close to zero, they agree on every sign, and their range is a median 4% of the largest size. With PBEsol in VASP at 600 eV, on the same lattice, elastic constants and k-points, the relaxation volume of the defect is 5.7 Å³ against 5.7, which differs by 0% of the host's volume per atom. Its dipole's components change by up to 0.1 eV and its principal values by 0.1, of at most 8.2.", "series_in_PBEsol": {"hydrostatic_pressure": {"volume_change_%": [-1.5, 0.0, 1.5], "pressure_GPa": [3.39, 0.0, -3.16], "defect": {"change_in_formation_energy_meV": [115, 0, -120], "mean_distance_from_Mg_to_its_10_nearest_Si_Å": [2.656, 2.674, 2.691]}}, "biaxial_strain_on_(0 0 1)": {"strain_%": [-2.0, -1.0, 0.0, 1.0, 2.0], "stress_GPa": [-10.84, -5.22, 0.0, 4.82, 9.27], "volume_change_per_unit_strain": 1.64, "defect": {"change_in_formation_energy_meV": [219, 124, 0, -153, -335], "mean_distance_from_Mg_to_its_10_nearest_Si_Å": [2.637, 2.655, 2.674, 2.692, 2.711]}}, "uniaxial_stress_along_[1 0 0]": {"strain_%": [-1.0, 0.0, 1.0], "stress_GPa": [-3.78, 0.0, 3.65], "volume_change_per_unit_strain": 0.61, "defect": {"change_in_formation_energy_meV": [38, 0, -63], "mean_distance_from_Mg_to_its_10_nearest_Si_Å": [2.667, 2.674, 2.68]}}}, "run_times": ["PBEsol relaxation, in our DFT code (108 atoms): 29 s on 32 vCPUs (Intel Xeon).", "PBEsol relaxation and search for lower states of the perfect supercell, in our DFT code (108 atoms): 67 s on 32 vCPUs (AMD EPYC).", "PBEsol relaxation and search for lower states, in our DFT code (108 atoms): 364 s on 32 vCPUs (Intel Xeon).", "PBEsol relaxations and searches for lower states under strain of the perfect supercell, in our DFT code, 3 runs (108 atoms): 133 to 243 s each on 32 vCPUs (AMD EPYC).", "PBEsol relaxations and searches for lower states under strain, in our DFT code, 3 runs (108 atoms): 369 to 619 s each on 32 vCPUs (AMD EPYC, Intel Xeon).", "r²SCAN relaxation and search for lower states of the perfect supercell, in our DFT code (108 atoms): 162 s on 32 vCPUs (AMD EPYC).", "r²SCAN relaxation and search for lower states, in our DFT code (108 atoms): 318 s on 32 vCPUs (Intel Xeon).", "RPBE relaxation and search for lower states of the perfect supercell, in our DFT code (108 atoms): 75 s on 32 vCPUs (AMD EPYC).", "RPBE relaxation and search for lower states, in our DFT code (108 atoms): 130 s on 32 vCPUs (AMD EPYC)."]}